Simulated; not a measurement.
{"formula": "WO3", "space_group": "P2_1/c", "property": "point defect", "of": {"defect": "P on O's site", "site": ["O", "4e", 0.2482, 0.1849, 0.4941]}, "method": {"name": "r²SCAN supercell at one k-point, searched from several starting structures in PBEsol, corrected for its size, and set against HSE06's band edges, with the energies of the states that are stable or nearly so from a larger supercell of 160 atoms", "program": "VASP 6.6.1, with our DFT code for the band edges and the permittivity, and pydefect 0.10.1 for the correction", "known_error": "This sort of defect wasn't checked systematically, but donors' levels deeper than 0.1 eV were 0.4 eV from measured ones on average, and anion vacancies' 0.6 eV; formation energies were 0.5 eV off for Schottky and Frenkel pairs, nearly all in halides, and a like calculation of neutral oxygen vacancies was 0.8 eV off; those tests had no larger supercell."}, "notes": ["The remaining notes are on the crystal's structure and ground state.", "The gap in r²SCAN is typically 20 to 30% too narrow, by our tests."], "caution": "Some of these results are doubtful; see the notes after them.", "structure": {"cell": {"a": 5.285, "b": 5.193, "c": 7.742, "beta": 91.37}, "sites": [["W", "4e", 0.2458, 0.2351, 0.2139], ["O", "4e", 0.0395, 0.5372, 0.2827], ["O", "4e", 0.2482, 0.1849, 0.4941], ["O", "4e", 0.4687, 0.5315, 0.7173]], "relaxed_in": "r²SCAN", "starting_structure": "a calculated one from the Materials Project"}, "values": {"host_band_gap_eV": 3.09, "stable_charges": [3, 2], "further_charges_may_be_stable": true, "transition_levels": [{"charges": "+3/+2", "above_valence_band_eV": null, "below_conduction_band_eV": null}], "formation_energy_with_fermi_level_at_valence_band_top_eV": {"+3": -2.99, "+2": null}, "formation_energy_with_fermi_level_in_mid_gap_eV": null, "growth_for_these_energies": {"favours_the_defect": "most", "chemical_potentials_from_elements_at_0_K_eV": {"P": -2.83, "O": -2.3}, "in_equilibrium_with": ["solid W₉O₂₆ (structure by analogy)", "solid W₇O₁₇(PO₄)₂ from the Materials Project"]}}, "ground_state": {"method": "r²SCAN", "program": "our DFT code", "energy_above_hull_meV_per_atom": 0, "magnetic_order": "none"}, "notes_on_the_results": {"notes": ["Charges from +3 to −1 were calculated, in a supercell of 64 atoms whose images lie 10.4 Å apart. There, at one mean-value k-point, away from Γ, VASP relaxed 102 defect structures with PBEsol, and then, with r²SCAN, the best at each charge that the defect held. A relaxation stops, often at its first step in the second functional, once it is predicted to gain under 4 meV more in the first or 8 meV in the second, and that gain is counted. One that runs out of steps may have up to 50 meV left. The size correction (after Kumagai and Oba) uses a static permittivity of 10 to 60 by axis. Each of three sites of O had its own search through the charges. The numbers here are for the site O2, on which the defect costs least in PBEsol at a charge of −1.", "Aligned by the mean electrostatic potential, HSE06's valence-band top lies 0.68 eV below r²SCAN's, and its conduction-band bottom 0.28 eV above r²SCAN's, whose gap is 2.12 eV with the supercell's settings. These values leave out spin–orbit coupling, which narrows the ground state's gap by 0.02 eV. Unless it is said below, a deep level stays put while those edges move, so its depth changes by that edge's shift.", "With r²SCAN, VASP also relaxed the states that are stable or nearly so in a larger supercell, of 160 atoms whose images lie 13.9 Å apart, and corrected them likewise. That changed their energies by +0.32 eV at +3. The results include those changes, while the structures and any other state's energy are the first cell's. Counting from the valence-band top, the first cell alone gave (+3/+2) not settled; (+2/+1) not settled; (+1/0) not settled. A still larger cell might move the formation energy by up to as much again, either way.", "The level (+3/+2) isn't settled: at a charge of +2, not every starting structure settled in the search for a distortion that traps its electron. It isn't known whether the defect can turn negative.", "At a charge of +3, it has 2 O at 1.67 Å, where O had 1 W at 1.75 Å (of which 1 W is now 2.59 Å away), and lies 1.6 Å off the site.", "At a charge of −1 it or the atoms near it can rearrange, but the best such structure that was found misses being stable by 0.50 eV where it comes nearest: it has 2 W at 2.13 to 2.47 Å, where O had 2 W at 1.75 to 2.18 Å, and lies 0.5 Å off the site.", "The levels on the other sites are only for information, and are from r²SCAN's energies in the first supercell, counted from HSE06's valence-band top. On O3 it costs 0.39 eV more in mid-gap, and has (+3/+2) shallow, about 0.14 eV from the conduction-band bottom by a hydrogen-like model; (+2/+1) shallow, about 0.064 eV from the conduction-band bottom by a hydrogen-like model; (+1/0) shallow, about 0.016 eV from the conduction-band bottom by a hydrogen-like model. On O1 it costs 0.26 eV more in mid-gap, and has (+3/+2) not settled; (+2/+1) not settled; (+1/0) not settled. So a lower state on another site may have been missed.", "These further numbers aren't settled. With a calculated band mass of 0.94 free-electron masses, a hydrogen-like model would bind the electron at a charge of +2 by roughly 0.14 eV.", "Whether a charge more negative than +2 is stable isn't known, since that turns on an energy that this method can't give.", "These numbers aren't settled, and are only for information. With the Fermi level at the valence-band top, the formation energy came out at −0.04 eV or less at a charge of +2, 2.98 eV or less at +1, 6.05 eV or less at 0 and 9.63 eV at −1. A bound isn't a run's energy, but that of the next charge with a weakly bound carrier added. In mid-gap the formation energy came out at 1.64 eV.", "O₂ is taken as no richer than at 1000 K and 1 bar, and all else is at 0 K. With the Fermi level less than 1.00 eV above the valence-band top its energy is below zero, so it would form until it had pushed the Fermi level back.", "No charge more positive than +3 was calculated, though it may reach one, so a level may be missing, and the formation energy too high. Only the nearest neighbours are listed, so longer bonds may be left out. An element's sites are numbered in the order in which the structure lists them. In such a compound of W, HSE06's gap may be too wide as well as too narrow, and the levels' depths err with it. The edges' error also passes into the formation energies of charged states, and of those with a shallow or localised carrier.", "This defect has settled charges or levels only in r²SCAN, so no other functional confirms them."]}, "run_times": {"this_property": ["Our DFT code, r²SCAN single point (16 atoms, 48 k-points): 5 s on 4 vCPUs (AMD EPYC).", "Our DFT code, HSE06 single point with band energies (16 atoms, 48 k-points, bands at 4 k-points): 72 s on 16 vCPUs (Intel Xeon).", "Our DFT code, r²SCAN single point with band energies (16 atoms, 96 k-points, bands at 4 k-points): 7 s on 4 vCPUs (AMD EPYC).", "Our DFT code, r²SCAN DFPT Γ-point phonons, permittivity and Born charges with their ground state (16 atoms, 72 k-points, further k-points of its own for the field's response): 84 s on 16 vCPUs (Intel Xeon).", "pydefect, finite-size charge corrections, 113 runs: 1 to 4 s each on 4 vCPUs, summing to 4.0 min.", "Its runs, timed or not, include those on the perfect crystal, and any on an element, but not those behind its hull of competing phases."]}}